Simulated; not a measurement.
{"formula": "Sc4FePd3", "space_group": "P4/mmm", "property": "magnetic ordering temperature, exchange couplings and magnons", "method": {"name": "r²SCAN linear response, with a classical Monte Carlo", "program": "The DFT code and UppASD 6.0.2"}, "notes": ["The spins are turned slightly, with all the electrons free to relax, and the energy is mapped on E = −Σ J e·e over pairs of unit vectors, so a positive J favours parallel spins.", "The Curie–Weiss temperature is much rougher than an ordering temperature, and can have the wrong sign where couplings compete.", "A coupling's neighbours are the number of such pairs that an atom of its first site has, on average.", "An element's sites are numbered as they come in the structure.", "The remaining notes are on the crystal's structure and ground state.", "r²SCAN puts the magnetic metals Cr, Fe and Co too low in energy beside many of their compounds, so one that has been made can seem unstable, most of all where that element is among its competing phases.", "r²SCAN can give a metal moments that are too large, or that the real one lacks, and can choose the wrong order."], "caution": "Some of these results are doubtful; see the notes after them.", "structure": {"cell": {"a": 3.278, "c": 13.019}, "sites": [["Sc", "2g", 0, 0, 0.1187], ["Sc", "2g", 0, 0, 0.3734], ["Fe", "1c", 0.5, 0.5, 0], ["Pd", "1d", 0.5, 0.5, 0.5], ["Pd", "2h", 0.5, 0.5, 0.252]], "relaxed_in": "r²SCAN", "starting_structure": "a calculated one from the Alexandria database"}, "values": {"curie_temperature_K": 694, "mean_field_temperature_K": 973, "curie_weiss_temperature_K": 973, "model_keeps_the_order": true, "magnon_bandwidth_meV": 618, "mean_spins_with_what_they_induce_μB": {"Fe": 1.23}, "chief_couplings": [{"pair": "Fe–Fe", "distance_Å": 3.28, "neighbours": 4, "J_meV": 45.3}, {"pair": "Fe–Fe", "distance_Å": 4.64, "neighbours": 4, "J_meV": 4.8}, {"pair": "Fe–Fe", "distance_Å": 6.56, "neighbours": 4, "J_meV": 9.2}, {"pair": "Fe–Fe", "distance_Å": 13.02, "neighbours": 2, "J_meV": 5.2}]}, "ground_state": {"method": "r²SCAN", "program": "dft", "energy_above_hull_meV_per_atom": 54, "magnetic_order": "ferromagnetic", "kind_of_order_is_decided_in_this_method": false}, "notes_on_the_results": {"notes": ["In this calculation it is a metal. The moment on Sc1 (0.42 μB) counts as induced, and not as a spin. Induced moments are by Hirshfeld's partitioning.", "All of one atom's couplings add up to: Fe +252 meV. The model fades them out between 12 and 24 Å, and each sum is of the faded ones, though the chief couplings are given whole.", "In the model this order is stable against every small turn, so no spiral, canting or other order lies lower.", "The magnons are from linear spin-wave theory without anisotropy, and the stiffness D of ħω = Dq² is 1830 meV Å². That is an exchange stiffness A of 6.4 pJ/m. But the long waves depend too much on distant couplings for that to be given as a value. The higher magnons would be broadened by the electrons' spin flips.", "The response is on a k-mesh of 648 points, with a smearing of 0.1 eV.", "A metal's distant couplings converge slowly. In our test on 142 metals of up to 16 atoms, by the force theorem, a k-mesh 1.5 times as fine, with the couplings faded out by 36 Å, changed the mean-field temperature by a median 1%. It changed those stiffnesses and magnon speeds that we would give as values by a median 3%, and one in ten by over 14%, and it reversed the order's stability against small turns in 9 of the metals.", "The remaining notes are on the crystal's structure and ground state.", "The magnetic order is undecided, since the lowest states are too close to rank with confidence."]}, "run_times": {"this_property": ["r²SCAN single point (8 atoms, 98 k-points, spin-polarised, light settings): 11 s on 4 vCPUs (AMD EPYC).", "r²SCAN single point with exchange couplings (8 atoms, 648 k-points, spin-polarised): 8.0 min on 4 vCPUs (Intel Xeon).", "UppASD, classical Heisenberg Monte Carlo temperature scan with the model's ground state and spin waves (1 spin and 209 couplings per cell, supercells of some thousands of spins): 4.4 min on 2 vCPUs (AMD EPYC).", "Together these used 41 vCPU-minutes."]}}